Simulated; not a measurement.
{"formula": "La5YIn3", "space_group": "P6_3/mcm", "property": "plasma frequency and Fermi velocity", "method": {"name": "r²SCAN", "program": "The DFT code and BoltzTraP2 26.3.1", "known_error": "In our tests on 28 metals, its plasma frequencies missed the measured ones by 13% in the median and were mostly too high, most of all in the magnets Fe and FeSn, at 1.7 and 2.6 times the measured."}, "notes": ["BoltzTraP2 interpolated the bands from 3969 irreducible k-points. The sums over the Fermi surface are at 300 K, without spin–orbit coupling. The plasma frequency is Drude's, unscreened. All electrons are taken to have one mean free path λ, which isn't calculated. Correlations that make electrons heavier are left out.", "These are the figures of the magnetic order that is given, and can change much with that order.", "The remaining notes are on the crystal's structure and ground state.", "r²SCAN can give a metal moments that are too large, or that the real one lacks, and can choose the wrong order."], "structure": {"cell": {"a": 9.725, "c": 7.094}, "sites": [["La", "4d", "1/3", "2/3", 0], ["La", "6g", 0.3414, 0, 0.25], ["Y", "2b", 0, 0, 0], ["In", "6g", 0.6808, 0, 0.25]], "relaxed_in": "r²SCAN", "starting_structure": "a calculated one from the Alexandria database"}, "values": {"plasma_frequency_eV": 1.95, "rms_fermi_velocity_1e5_m_per_s": 2.16, "resistivity_times_mean_free_path_1e-16_ohm_m2": 31.6, "lowest_plasma_frequency_eV": 1.74, "highest_plasma_frequency_eV": 2.31, "resistivity_times_mean_free_path_along_best_axis_1e-16_ohm_m2": 21.7, "resistivity_times_mean_free_path_along_worst_axis_1e-16_ohm_m2": 41.1, "spin_polarisation_of_current_percent": 3}, "ground_state": {"method": "r²SCAN", "program": "dft", "energy_above_hull_meV_per_atom": 18, "magnetic_order": "ferromagnetic"}, "notes_on_the_results": {"notes": ["The plasma frequency is 1.74 eV in the ab plane and 2.31 along c, with a root mean square of 1.95.", "The resistivity times λ is 41.1 × 10⁻¹⁶ Ω m² in the ab plane and 21.7 along c, with a harmonic mean of 31.6.", "The mean plasma frequency is 1.40 eV for the majority spin and 1.36 eV for the minority spin, which add in squares. In these sums the two spins have 0.72 and 0.29 states per eV and atom, with root-mean-square velocities of 1.83 and 2.81 × 10⁵ m/s. With one relaxation time, the current's spin polarisation is 3%, in favour of the majority spin."]}, "run_times": {"this_property": ["r²SCAN single point with band energies, 21 runs (18 atoms, 175 k-points, spin-polarised): from 45 s (bands at 20 k-points) to 3.9 min (bands at 567 k-points) on 16 vCPUs (AMD EPYC), summing to 55 min.", "BoltzTraP2, band interpolation and Boltzmann transport, 6 runs (18 atoms): from 4 s (26 bands, 48 irreducible k-points) to 31 s (27 bands, 1,425 irreducible k-points) on 4 vCPUs (AMD EPYC), summing to 63 s.", "BoltzTraP2, band interpolation and Boltzmann transport (18 atoms, 27 bands, 3,969 irreducible k-points): 2.4 min on 32 vCPUs (AMD EPYC).", "Together these used 16 vCPU-hours."]}}